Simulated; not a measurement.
{"formula": "Na2MnPa2Se6", "space_group": "C2/m", "property": "effective masses", "method": {"name": "r²SCAN+rVV10 without spin–orbit coupling or phonons, as the bare bands' conductivity masses, averaged over each edge's carriers at 300 K", "program": "The DFT code and BoltzTraP2 26.3.1"}, "notes": ["A carrier's mass is the harmonic mean over directions.", "The distance to the next band is the least at one k-point, among the states within 0.1 eV of the edge.", "The masses are averaged over magnetic domains.", "The moments are held in their order, which a real crystal may have lost at 300 K. Another order, even of nearly the same energy, can halve or double a heavy mass.", "Values are capped at 50 mₑ. A heavier mass is only rough, and the interpolation's noise can make it far too light.", "In reality an actinide's 5f bands are much changed by spin–orbit coupling and by correlation, which are left out, so the figures for any edge that is made of them are only a rough guide.", "The remaining notes are on the crystal's structure and ground state.", "Few compounds of Pa have been made, so a missing competing phase is likelier than usual.", "A partly filled 5f shell has several states in r²SCAN, and a calculation can end in one that is up to 0.1 eV per atom above the lowest, with another gap and another ranking of the magnetic orders.", "r²SCAN puts the filled 5f levels of protactinium too high and the empty ones too low, so the real gap may be much wider than r²SCAN's.", "With spin–orbit coupling a gap in r²SCAN+rVV10 is usually too narrow, so it needn't be nearer the real one than the gap without.", "r²SCAN+rVV10 can choose the wrong magnetic order, or give one to a crystal that really has none."], "caution": "Some of these results are doubtful; see the notes after them.", "structure": {"cell": {"a": 7.072, "b": 12.284, "c": 7.259, "beta": 108.75}, "sites": [["Na", "4g", 0, 0.1676, 0], ["Mn", "2c", 0, 0, 0.5], ["Pa", "4h", 0, 0.3343, 0.5], ["Se", "4i", 0.2432, 0, 0.2735], ["Se", "8j", 0.24, 0.1645, 0.7302]], "relaxed_in": "r²SCAN+rVV10", "starting_structure": "a calculated one from the Alexandria database"}, "values": {"electron_mass_mₑ": 4.6, "electron_masses_by_direction_mₑ": {"at 2° from a": 3.1, "along b": 4.2, "at 2° from the normal to the ab plane": 11}, "electron_density_of_states_mass_mₑ": 5.2, "effective_density_of_conduction_states_at_300_K_per_cm3": 3e+20, "distance_to_the_next_conduction_band_of_its_spin_eV": 0.03, "hole_mass_mₑ": "over 50", "hole_masses_by_direction_mₑ": {"along b": "over 50", "at 19° from c": "over 50", "at 19° from the normal to the bc plane": "over 50"}, "hole_density_of_states_mass_mₑ": 18, "effective_density_of_valence_states_at_300_K_per_cm3": 1.9e+21, "distance_to_the_next_valence_band_of_its_spin_eV": 0.08}, "ground_state": {"method": "r²SCAN+rVV10", "program": "dft", "energy_above_hull_meV_per_atom": 54, "magnetic_order": "antiferromagnetic"}, "notes_on_the_results": {"notes": ["Holes: 150 mₑ along b, 200 at 19° from c and 400 at 19° from the normal to the bc plane, with a harmonic mean of 210. Their density-of-states mass, with all bands and valleys, is 17.7 mₑ. At the edge's own wavevector, the next band of its spin lies 0.11 eV lower. Among the states within 0.1 eV of the edge, that vertical distance falls to about 0.08 eV.", "The gap of these bands, 0.60 eV, is well under HSE06's, 1.80, so their edges may be other states than the real ones, or have other shapes.", "The real crystal may be a metal, without these band edges.", "The magnetic cell is twice as large as the crystal's primitive cell. That folds the bands, so the next band can be the same one, brought from another wavevector.", "The remaining notes are on the crystal's structure and ground state.", "The ground state's moments on protactinium are the spins alone, without the orbital moments that spin–orbit coupling brings. The real moments on protactinium, and their order, may be quite different, or they may vanish.", "The ground state's band edges weren't searched for again with spin–orbit coupling, so its gap with that may be too wide."], "on_the_method": {"known_error": "We have no test on magnets or on bands as narrow as its electrons' and holes', whose masses depend strongly on the functional, and whose real carriers often hop as small polarons."}}, "run_times": {"this_property": ["r²SCAN+rVV10 single point with band energies, 5 runs (22 atoms, 90 k-points, spin-polarised): from 2.3 min (bands at 56 k-points) to 7.4 min (bands at 320 k-points) on 16 vCPUs (Intel Xeon), summing to 22 min.", "BoltzTraP2, band interpolation and Boltzmann transport (22 atoms, 18 bands, 319 irreducible k-points): 4 s on 4 vCPUs (Intel Xeon).", "Together these used 5.8 vCPU-hours."]}}